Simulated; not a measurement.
{"formula": "Ba2MgV2Si4O14", "space_group": "P1", "property": "orbital make-up of the electronic states", "method": {"name": "r²SCAN+U (U = 1 eV on V), with Löwdin's projections of the states", "program": "our DFT code", "known_error": "In our tests on eleven compounds of Cr to Ni, VASP's U, which acts on other orbitals than our DFT code's, gave the d states 1 to 9 points more of the valence edge, in one made the lowest empty state another band's, and moved the d states' centre up by up to 0.4 eV and the anion's p down by up to 0.6 in the five where those were compared, while another choice of orbitals often changes a share by 10 to 60% of itself."}, "notes": ["Our DFT code projects the states on free atoms' orbitals, made orthogonal by Löwdin's method, and our own script averages over energy, so counts and shares are approximate.", "A shell's centre is the mean energy of the middle 80% of its filled states, over all its element's atoms, and its marks are the means around their 10% and 90% points. Its count includes its share of the bonds, so a formally empty shell has one too.", "Energies are from the valence-band top, and states are counted down to −12 eV, or −17 for Ba 5p. A shell may have gaps between its marks, so its centre is a mean and needn't be a level. Weight in a distant band can pull a mark far out, and the centre too.", "The U lowers the filled states of the shell that it acts on and raises the empty ones, so these figures depend on its size.", "The shares of the highest filled and the lowest empty state are means over any states that are degenerate with them. Those within 0.3 eV can differ, since a flatter band nearby can outweigh that state.", "The rest of the states lies in shells that aren't named, such as most elements' outer s, or in no orbital, as between the atoms. Most metals' empty p shells aren't projected on, so their neighbours' counts and shares take in part of that weight.", "The empty d shell of Ba is projected on for the shares, and not for the counts.", "The d shell of Ba is wide enough to take in part of the neighbours' states, so its weight in the filled states can be too high.", "These states are calculated without spin–orbit coupling, which would split Ba 5p.", "The remaining notes are on the crystal's structure and ground state.", "In our tests on oxides, the gap in r²SCAN with a U missed measured ones by 0.5 eV on average, and was about as often too wide as too narrow.", "r²SCAN+U can choose the wrong magnetic order, or give one to a crystal that really has none."], "caution": "Some of these results are doubtful; see the notes after them.", "structure": {"cell": {"a": 5.526, "b": 7.327, "c": 8.016, "alpha": 89.24, "beta": 72.29, "gamma": 85.65}, "sites": [["Ba", "1a", 0, 0, 0], ["Ba", "1a", 0.4011, 0.4888, 0.1692], ["Mg", "1a", 0.0386, 0.3877, 0.725], ["V", "1a", 0.2663, 0.7102, 0.6472], ["V", "1a", 0.3293, 0.9954, 0.3421], ["Si", "1a", 0.5916, 0.2108, 0.7772], ["Si", "1a", 0.6669, 0.7712, 0.7586], ["Si", "1a", 0.8156, 0.7163, 0.3417], ["Si", "1a", 0.8219, 0.2767, 0.3688], ["O", "1a", 0.0861, 0.8015, 0.2742], ["O", "1a", 0.108, 0.1866, 0.2718], ["O", "1a", 0.2163, 0.9448, 0.573], ["O", "1a", 0.2591, 0.5089, 0.5241], ["O", "1a", 0.2938, 0.2633, 0.8259], ["O", "1a", 0.3874, 0.7025, 0.8564], ["O", "1a", 0.6125, 0.1809, 0.3063], ["O", "1a", 0.6171, 0.8041, 0.244], ["O", "1a", 0.6488, 0.9889, 0.8009], ["O", "1a", 0.6786, 0.741, 0.5531], ["O", "1a", 0.737, 0.2958, 0.9008], ["O", "1a", 0.7708, 0.2753, 0.582], ["O", "1a", 0.8416, 0.493, 0.3013], ["O", "1a", 0.9028, 0.6683, 0.8062]], "relaxed_in": "r²SCAN+U (U = 1 eV on V)", "starting_structure": "a calculated one from the Alexandria database"}, "values": {"filled_shells": {"Ba 5p": {"electrons_per_atom": 5.9, "centre_eV": -12.82, "lower_mark_eV": -13.1, "upper_mark_eV": -11.5}, "V 3d": {"electrons_per_atom": 3.2, "centre_eV": -2.7, "lower_mark_eV": -6.2, "upper_mark_eV": -0.2}, "Si 3p": {"electrons_per_atom": 0.9, "centre_eV": -7.31, "lower_mark_eV": -10.3, "upper_mark_eV": -4.7}, "O 2p": {"electrons_per_atom": 5.1, "centre_eV": -5.25, "lower_mark_eV": -8.5, "upper_mark_eV": -3.4}}, "shares_within_0.3_eV_of_the_valence_band_top_percent": {"V 3d": 73, "O 2p": 22, "Ba 5d": 1, "the rest": 3}, "shares_within_0.3_eV_of_the_conduction_band_bottom_percent": {"V 3d": 77, "O 2p": 17, "Ba 5d": 1, "Si 3p": 1, "the rest": 4}, "shares_of_the_highest_filled_state_percent": {"V 3d": 73, "O 2p": 23, "Ba 5d": 1, "the rest": 3}, "shares_of_the_lowest_empty_state_percent": {"V 3d": 77, "O 2p": 17, "Si 3p": 1, "Ba 5d": 1, "the rest": 5}, "other_spins_edge_below_the_valence_band_top_eV": 2.65, "other_spins_edge_above_the_conduction_band_bottom_eV": 1.1, "top_and_bottom_have_opposite_spins": false}, "ground_state": {"method": "r²SCAN+U", "program": "our DFT code", "energy_above_hull_meV_per_atom": 93, "magnetic_order": "ferromagnetic", "kind_of_order_is_decided_in_this_method": false}, "notes_on_the_results": {"notes": ["What a shell has below the lowest energy that is counted, as in the 2s bands of N, O and F, is left out, so its count can be short. That limit may run through a band here, so the marks and centres of Si 3p may depend on it.", "The highest energy at which Ba 5p holds most of the states is −12.42 eV, and the next band begins 0.80 eV above that.", "The remaining notes are on the crystal's structure and ground state.", "The magnetic order is undecided, since the lowest states are too close to rank with confidence.", "The electrons with a U may settle in several states, and this is the lowest that a search found in this cell."]}, "run_times": {"this_property": ["Our DFT code, r²SCAN+U single point with density of states, 2 runs (23 atoms, 80 k-points, 704-point k-mesh for the density of states, spin-polarised): 9.8 to 11 min each on 16 vCPUs (AMD EPYC).", "Of these, the runs added for the analysis of the shells (methods run: r²SCAN+U) used 3.0 vCPU-hours.", "Of these, the runs added for the analysis of the band edges (methods run: r²SCAN+U) used 2.6 vCPU-hours.", "A calculation may also rest on runs that weren't added for it."]}}